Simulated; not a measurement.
{"formula": "Y5IrS4", "space_group": "I4/mmm", "property": "optical response and colour of a metal", "method": {"name": "r²SCAN", "program": "dft", "known_error": "In our tests on 21 metals, its reflectance near 633 nm missed the measured one by 4 percentage points in the median, but by 19 to 28 in copper, TiN and AuAl₂, and in an earlier test by 38 in VN."}, "notes": ["The spectrum is that of independent particles, without local fields or spin–orbit coupling. The free electrons' damping isn't calculated, but taken as 0.1 eV. The transitions between bands are smeared by 0.1 eV, and their lifetimes, which would smooth peaks and dips, are left out.", "A reflectance is a flat surface's at normal incidence, and the colour is that of its mirror reflection in daylight. They and ε are means over polarisations. The film is free-standing and has that mean ε, and the sunlight is AM1.5G. The sphere is far smaller than the wavelength, and a value for a range is a mean over photon energy. The dip is the lowest clear local minimum from 390 to 750 nm, and its place is only rough.", "The lowest plasmon is taken as the first energy at which ε₁ rises through zero with an ε₂ under 2, or under 5 if that zero is sharp. The strongest peak of energy loss can lie far higher. Over 8 eV ε₁ often grazes zero, so the plasmon can be many eV wide, and another zero could have counted. Its energy hasn't been tested against measurement."], "structure": {"cell": {"a": 3.939, "c": 28.127}, "sites": [["Y", "2a", 0, 0, 0], ["Y", "4e", 0, 0, 0.2039], ["Y", "4e", 0, 0, 0.4032], ["Ir", "2b", 0, 0, 0.5], ["S", "4e", 0, 0, 0.1049], ["S", "4e", 0, 0, 0.3027]], "relaxed_in": "r²SCAN", "starting_structure": "a calculated one from the Alexandria database"}, "values": {"unscreened_plasma_energy_of_free_electrons_eV": 3.72, "least_unscreened_plasma_energy_over_polarisations_eV": 2.34, "polarisation_of_plasmon_and_onset": "across c", "lowest_plasmon_eV": 13.16, "interband_onset_eV": null, "reflectance_percent": {"450 nm": 34, "550 nm": 25, "633 nm": 39, "650 nm": 41}, "permittivity_at_633_nm": {"ε1": -1.5, "ε2": 5.1}, "dip_in_reflectance": {"wavelength_nm": 550, "reflectance_percent": 24}, "interband_ε2": {"0.5 eV": 69, "0.75 eV": 32, "1 eV": 18, "1.25 eV": 10, "1.5 eV": 5.3, "2 eV": 4.7, "3 eV": 6.3, "5 eV": 5.9}, "plasmonic_quality_−ε1/ε2_at_633_nm": 0.28, "colour_CIELAB": {"L*": 60, "a*": 13, "b*": -6, "C*": 14}, "sunlight_absorbed_by_an_opaque_piece_percent": 46, "daylight_through_a_10_nm_film_percent": 61, "width_of_hyperbolic_range_eV": 0.0, "absorption_of_a_small_sphere_in_water_um2_per_um3": {"400 to 700 nm": 28, "700 to 1350 nm": 13}, "mean_interband_ε2_from_800_to_2500_nm": 23}, "ground_state": {"method": "r²SCAN", "program": "dft", "energy_above_hull_meV_per_atom": 44, "magnetic_order": "none"}, "notes_on_the_results": {"notes": ["The free electrons' plasma energy is 3.72 eV (4.2 across c and 2.3 along c). The plasmon is given for light polarised across c, where the crystal conducts best. That polarisation's ε₁ first rises through zero at 2.16 eV, but with an ε₂ of 4.5 that is too damped to count as a plasmon. With such a loss a zero counts only if its width is under a fifth of its energy, and this one's width is 0.71 eV. The lowest zero that is sharp, or has little loss, is the plasmon at 13.16 eV.", "Up to 8 eV, the mean ε₂ of the transitions between bands has a local peak of 7.0 at 2.8 eV. For light polarised across c, the ε₂ of the transitions between bands is already over 1 at 0.3 eV, the lowest energy that is looked at, so no onset is given. A clear window, in which it stays under 1 just above the plasmon, is looked for only where the plasmon lies under 5 eV.", "At 633 nm, by axis, ε is −2.0 + 5.3i across c and −0.31 + 4.8i along c. Depending on the polarisation, it reflects 42% across c and 32% along c, a contrast of 10 points.", "Between 0.5 and 5 eV, a small sphere of it in water absorbs with its most prominent peak at 1.69 eV, where its cross-section for each volume is 37 μm² per μm³ and ε is −3.9 + 4.3i for the polarisation that absorbs most. The sphere's plasmon needs ε₁ near −3.5 and a small ε₂.", "From 7.52 eV to 7.79 eV, ε₁ is negative for one polarisation and positive for another, and that is the widest of several such stretches. But to count as hyperbolic it has to be larger in size than ε₂ in both, and no such range is 0.05 eV wide. Within that stretch it comes nearest at 7.64 eV, where ε is 0.29 + 6.3i across c and −0.51 + 6.3i along c."]}, "run_times": {"this_property": ["r²SCAN single point with independent-particle optics (10 atoms, 256 k-points, 128-point k-mesh for the optics, 142 bands, k·p interpolation between the k-points): 90 s on 4 vCPUs (AMD EPYC)."]}}